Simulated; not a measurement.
{"material": "amorphous Hf₅₆Ta₃₄Ba₁₀ oxide", "nominal_atomic_percent": {"Ba": 3.26, "Hf": 18.24, "O": 67.43, "Ta": 11.07}, "how_its_cells_were_made": "The learned potential PET-MAD-S 1.6 cooled 6 melts of about 100 atoms (starting temperature 4400 to 4500 K) at 97 to 99 K/ps, with its pressure corrected to DFT's, to 45% of their starting temperature, and then to 300 K in a few ps. VASP, in r²SCAN+rVV10 without spin, then relaxed each glass's atoms and volume at 0 K. Springs kept the hot anions from pairing. So fast a quench leaves more disorder than a real glass has, and the composition may really crystallise or unmix.", "cell": "Number 1 of 6. One cell's values scatter about the glass's.", "atoms_in_the_cell": {"Ba": 3, "Hf": 18, "O": 69, "Ta": 12}, "structure": {"method": "A learned potential's quench, last relaxed in r²SCAN+rVV10 by our DFT code.", "cubic_cell_side_angstrom": 11.079, "positions_angstrom": {"Ba": [[4.16, 6.03, 3.25], [6.7, 2.69, 4.1], [7.44, 6.76, 10.64]], "Hf": [[9.73, 9.63, 9.58], [0.67, 4.99, 8.92], [9.27, 6.35, 7.46], [8.09, 0.53, 7.12], [5.11, 1.22, 8.34], [4.65, 1.04, 0.58], [1.16, 6.12, 5.72], [6.73, 3.25, 0.11], [10.38, 0.94, 3.86], [2.04, 10.51, 9.78], [1.79, 11.02, 2.02], [3.24, 3.29, 6.45], [5.72, 9.31, 6.21], [2.02, 9.1, 5.51], [9.69, 9.01, 2.07], [9.74, 3.36, 6.27], [1.66, 2.96, 0.49], [3.79, 0.56, 4.49]], "O": [[0.27, 2.94, 9.95], [7.9, 4.18, 6.04], [2.8, 7.1, 0.87], [10.88, 6.06, 10.55], [2.56, 7.56, 6.91], [8.83, 1.53, 5.39], [9.04, 8.08, 8.54], [3.66, 2.68, 11.05], [3.89, 10.02, 5.84], [5.29, 7.87, 1.82], [7.36, 5.84, 8.01], [10.06, 5.43, 5.69], [1.74, 0.94, 0.19], [1.69, 4.55, 7.22], [1.83, 1.89, 7.18], [4.49, 1.52, 6.27], [10.03, 1.8, 7.64], [9.84, 4.42, 8.1], [10.06, 0.35, 0.05], [8.49, 7.38, 5.77], [6.18, 10.79, 7.61], [9.48, 9.99, 4.1], [9.88, 10.3, 7.11], [7.68, 9.61, 2.29], [9.04, 8.84, 0.16], [6.95, 2.26, 7.51], [8.74, 2.71, 10.96], [5.8, 8.46, 4.34], [11.07, 3.87, 1.4], [9.1, 4.26, 3.51], [3.36, 8.96, 9.54], [5.98, 2.17, 1.59], [2.5, 10.19, 3.77], [7.87, 4.62, 1.17], [0.92, 1.77, 2.75], [0.16, 6.53, 7.68], [5.14, 4.27, 6.2], [3.56, 0.96, 2.36], [2.79, 2.33, 4.63], [0.23, 0.23, 9.08], [0.64, 5.23, 3.89], [8.57, 0.26, 9.08], [6.05, 1.54, 10.17], [4.08, 3.02, 8.41], [3.81, 0.39, 9.63], [1.76, 10.18, 7.55], [5.05, 7.44, 10.19], [5.09, 10.13, 1.01], [0.01, 2.71, 4.9], [9.06, 1.83, 2.56], [2.51, 3.91, 2.15], [7.68, 9.94, 5.94], [0.59, 11.03, 5.3], [2.49, 9.67, 0.64], [5.21, 4.75, 0.35], [4.23, 5.57, 8.51], [0.54, 8.94, 10.04], [10.96, 10.58, 2.39], [2.68, 4.69, 4.99], [5.63, 0.04, 3.81], [2.24, 4.5, 10.31], [6.24, 4.01, 9.36], [0.07, 8.19, 5.65], [2.25, 7.43, 4.5], [6.8, 5.63, 3.95], [0.22, 7.93, 1.57], [5.24, 7.93, 7.44], [2.04, 6.74, 9.41], [9.05, 7.28, 3.05]], "Ta": [[5.97, 9.5, 2.78], [0.6, 0.56, 7.12], [9.32, 3.51, 1.77], [6.53, 4.23, 7.44], [9.91, 1.6, 9.85], [9.46, 9.09, 5.69], [1.51, 3.6, 3.7], [3.65, 7.38, 8.42], [4.1, 8.42, 0.38], [8.53, 5.97, 4.25], [1.02, 7.36, 11.05], [4.13, 4.29, 9.95]]}}, "density": {"method": "The volume that VASP's r²SCAN+rVV10 gave after the learned potential's quench.", "known_error": "It was 4% from the measured density (root mean square) in 45 oxide glasses and dense films.", "g_per_cm3": 8.43}, "thermal_conductivity": {"method": "Calculated by the harmonic theory of Allen and Feldman, in r²SCAN+rVV10 without spin, by our plane-wave PAW DFT code. That relaxed the cell's atoms again at its volume, to 0.003 eV/Å, and found its force constants by perturbation theory, at 500 eV and Γ. They were interpolated to 4×4×4 wavevectors, with the long-ranged forces of the Born charges. A mode's diffusivity sums its couplings to the others by the heat flux, and we gave that sum's delta function a Gaussian's standard deviation of 1.1 meV, which is four spacings of the lower half of the modes. The modes have Bose–Einstein statistics, and the structure is frozen at every temperature. Anharmonicity, the long free paths of sound waves, any electrons' heat and a film's interfaces are left out.", "known_error": "It usually reads low, and it failed its check on films. For about 55 bulk oxide glasses at room temperature, it gave a median 0.8 of the measured value, and 0.65 to 1.1 for eight in ten. About a quarter of those were measured as diffusivities, which we multiplied by our own heat capacities. For 19 oxide and nitride films the median was 0.8 too, but that range was 0.5 to 1.6, and it predicted the changes between one laboratory's films no better than assuming none. In–Zn and In–Ga–Zn oxides read 0.45 to 0.75, and no oxide of Hf or Zr could be checked. Other temperatures are nearly unchecked, and the cold values can be much lower still, as Si₃N₄'s was at 100 K.", "at_300_k_w_per_m_k": 0.688, "along_x_y_and_z_at_300_k_w_per_m_k": [0.657, 0.696, 0.712], "by_temperature_w_per_m_k": {"100 K": 0.358, "150 K": 0.479, "200 K": 0.571, "250 K": 0.639, "300 K": 0.688, "400 K": 0.752, "500 K": 0.788, "600 K": 0.81}}, "dielectric_response": {"method": "Perturbation theory in r²SCAN+rVV10 by our DFT code, on a shifted 2×2×2 mesh, with the ions' part from the harmonic modes at Γ. One soft mode can dominate that part in a cell.", "known_error": "These weren't themselves checked against measurements. In 356 oxide cells both constants were a median 2% above those of a method in VASP, whose static constant erred by about 25% against measured oxides. That one was 1.6 to 1.8 times too high for five of nine films with much La or Zr, and only 0.4 to 0.6 of the four highest measured constants, those of Nb₂O₅, SrTa₂O₆, LaLuO₃ and a bismuth borate.", "electronic_dielectric_constant": 4.19, "static_dielectric_constant": 17.5, "mean_born_charges_e": {"Ba": 2.95, "Hf": 5.04, "O": -2.41, "Ta": 5.54}}, "run_times": ["r²SCAN+rVV10 relaxation, perturbation theory with a field and Allen–Feldman sums in our DFT code (102 atoms): 938 s on 16 vCPUs (AMD EPYC)."]}